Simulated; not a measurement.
{"formula": "Ni5SbAs", "space_group": "P4/mmm", "property": "Bader charges", "method": {"name": "r²SCAN, with Bader's analysis of the density", "program": "our DFT code", "known_error": "In our tests on over 100 crystals, our DFT code's and VASP's mean charges of an element differed by 0.01 e in the median, and by about 0.3 e at most, in perchlorates, where our DFT code's match a calculation with all the electrons."}, "notes": ["Sites are numbered by element in the order of the structure's list, and are given only where an element's atoms differ by 0.05 e or more.", "A Bader charge is not an oxidation state: in a salt it's usually smaller, and in an alloy it also counts how the atoms share the space.", "Our own script averages the atoms' charges, and gives any maximum of the density on a bond between two like atoms of a non-metal or metalloid to those atoms.", "Electrons between the atoms, as in an electride, count as an atom's unless the density has a maximum there.", "The values leave out spin–orbit coupling."], "caution": "The crystal's structure or ground state is in some doubt; see the notes after the results.", "values": {"mean_charges_e": {"Ni": 0.0, "Sb": 0.25, "As": -0.26}, "charges_of_unlike_sites_e": {"Ni1": -0.07, "Ni2": 0.02}, "mean_basin_volumes_Å3": {"Ni": 11.6, "Sb": 16.8, "As": 15.0}}, "structure": {"cell": {"a": 3.761, "c": 6.345}, "sites": [["Ni", "1a", 0, 0, 0], ["Ni", "4i", 0, 0.5, 0.283], ["Sb", "1c", 0.5, 0.5, 0], ["As", "1b", 0, 0, 0.5]], "relaxed_in": "r²SCAN", "starting_structure": "a calculated one from the Alexandria database"}, "ground_state": {"method": "r²SCAN", "program": "our DFT code", "energy_above_hull_meV_per_atom": 12, "magnetic_order": "ferromagnetic", "kind_of_order_is_decided_in_this_method": false}, "notes_on_the_results": {"notes": ["The remaining notes are on the crystal's structure and ground state.", "The magnetic order is undecided, since the lowest states are too close to rank with confidence. DFT often gives a metal weak moments that the real one lacks, so this one's may not be real.", "The moments vanish in a run with spin–orbit coupling, so the magnetic order that is given may exist only without it."]}, "run_times": {"this_property": ["Our DFT code, r²SCAN single point with Bader charges (7 atoms, 968 k-points, spin-polarised): 2.9 min on 4 vCPUs (AMD EPYC)."]}}